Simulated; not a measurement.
{"formula": "La2IrAgAu", "space_group": "P4/nmm", "property": "Bader charges", "method": {"name": "r²SCAN, with Bader's analysis of the density", "program": "our DFT code", "known_error": "In our tests on over 100 crystals, our DFT code's and VASP's mean charges of an element differed by 0.01 e in the median, and by about 0.3 e at most, in perchlorates, where our DFT code's match a calculation with all the electrons."}, "notes": ["A Bader charge is not an oxidation state: in a salt it's usually smaller, and in an alloy it also counts how the atoms share the space.", "Our own script averages the atoms' charges, and gives any maximum of the density on a bond between two like atoms of a non-metal or metalloid to those atoms.", "Electrons between the atoms, as in an electride, count as an atom's unless the density has a maximum there.", "The values leave out spin–orbit coupling."], "values": {"mean_charges_e": {"La": 1.49, "Ir": -1.7, "Ag": -0.15, "Au": -1.13}, "mean_basin_volumes_Å3": {"La": 22.5, "Ir": 32.6, "Ag": 20.1, "Au": 28.4}}, "structure": {"origin_choice": 2, "cell": {"a": 4.267, "c": 13.835}, "sites": [["La", "2c", 0.25, 0.25, 0.198], ["La", "2c", 0.25, 0.25, 0.6057], ["Ir", "2c", 0.25, 0.25, 0.3892], ["Ag", "2a", 0.75, 0.25, 0], ["Au", "2c", 0.25, 0.25, 0.8588]], "relaxed_in": "r²SCAN", "starting_structure": "a calculated one from the Alexandria database"}, "ground_state": {"method": "r²SCAN", "program": "our DFT code", "energy_above_hull_meV_per_atom": 46, "magnetic_order": "none"}, "run_times": {"this_property": ["Our DFT code, r²SCAN single point with Bader charges (10 atoms, 384 k-points): 30 s on 4 vCPUs (AMD EPYC)."]}}